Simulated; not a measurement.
{"material": "amorphous SiO₂/largely crystalline HfO₂ with an oxide layer of 75% Lu and 25% Pm", "family": "dipole layers between amorphous silica and largely crystalline hafnia", "design": {"dopant": "Pm", "codopant": "Lu", "share": 75}, "added_cations_1e14_per_cm2": {"Lu": 5.44, "Pm": 1.81}, "method": "Learned potentials made this structure. NEP89 quenched the two films, and PET-MAD relaxed them, and then, with every mass set to 25 u, melted the middle of the stack at 5000 K, held it at 3200 K for 4.5 ps, cooled it to 1400 K in 9 ps and then to 100 K, and relaxed it. r²SCAN in our DFT code at 500 eV (PAW, Γ point, dipole correction) then relaxed it for up to 12 steps, towards 0.12 eV/Å. Atoms tagged 0 stayed where the potentials put them, and those tagged 2 moved as one body. The undoped stacks' and crystalline oxides' values were calculated beforehand in our DFT code, with the same PAW files. A threshold shift is the vacuum step of a blank, which is the same stack with a layer of HfO₂, less this stack's. The learned potential is poor for open 4f shells, so it melted La in place of Pm, and only the DFT relaxation tells the two apart. There Pm is trivalent, with its 4f electrons held in the core, so their levels are left out of the gap.", "check_against_measurements": "This method missed its check: for six elements, differences between mean shifts were 0.32 V off, where 0.25 was allowed and predicting no change gives 0.44. That supports a large change's direction, and not its size. The other quantities are unchecked. No measured shift was compared for Lu. No measured shift was compared for Pm.", "limits": "There is no silicon channel, gate metal or fixed charge, and the layer was put at the interface by hand. The potentials have no explicit long-range electrostatics. PET-MAD's energies favour large dipoles more than r²SCAN's do, so it probably exaggerates differences between layers. The slab's free faces can set its gap. The melt's height is fixed by an assumed volume for each oxide, which the added thickness mostly repeats.", "note": "This is one small glass. Its step scatters from glass to glass by 0.6 to 1.2 V, depending on the layer, so only the mean of many is a prediction. A state's shares are as our DFT code divides it among the atoms, and another division would give other shares.", "caution": "Some of these results are doubtful; see the notes after them.", "zero_of_the_shifts": "The blank only adds HfO₂ to HfO₂, which should shift nothing, yet its vacuum step lies 0.26 ± 0.05 V from that of the stack with no layer, for an unknown cause. So the zero of these shifts is unsure by about that much, and those from the blank were mostly more negative than the measured ones.", "threshold_shift_of_all_cells_V": {"mean": -0.288, "standard_error": 0.068, "cells": 128, "mean_from_the_stack_with_no_layer": -0.024}, "r2SCAN": {"vacuum_step_hafnia_less_silica_eV": -1.269, "slab_gap_eV": 3.817, "highest_filled_state_shares": {"O": 0.94, "Si": 0.0, "Hf": 0.03, "Lu": 0.02, "Pm": 0.01}, "lowest_empty_state_shares": {"O": 0.44, "Si": 0.0, "Hf": 0.56, "Lu": 0.0, "Pm": 0.0}, "threshold_shift_V": -0.251, "largest_force_left_eV_per_angstrom": 0.104, "dopants": {"Lu": {"effective_coordination_number": 4.79, "oxygen_bond_angstrom": 2.182, "share_of_its_oxygens_on_Si": 0.43, "share_of_its_oxygens_on_Hf": 0.57}, "Pm": {"effective_coordination_number": 3.8, "oxygen_bond_angstrom": 2.28, "share_of_its_oxygens_on_Si": 0.5, "share_of_its_oxygens_on_Hf": 0.38}}, "Si_O_Si_bridges": 42, "oxygens_on_one_Si": 13, "O_O_bonds": 0}, "structure_from_the_learned_potentials": {"cell_angstrom": [10.5, 10.5, 29.0], "elements": "O Si O Si O O O Si O O Si Si O O Si Si O Si O Si O O O O O O Si O O Si Si O Si O O O O O O O O O Si O Si Si Si Si O O O O O O O O Si Si O O O O Si Si O O Si O O O O Si O O Hf O Hf O O O O O O O Hf Hf O Hf O O O O O O O O O O O Hf O Hf O O O Hf Hf O Hf O Hf O O O O Hf O O O O O Hf Hf Hf O Hf O Hf O O O O O Hf Hf O Hf Hf Hf O Hf O Hf O Lu Pm O O Pm O O O Lu O O O Lu O O Lu Lu O O Lu", "tags": "10011010111001110001011000111001110010000001100101111000100010110011111012112111111111122212211122222221211122212221212122211111222121122221112211111111111111111111", "positions_angstrom": [[10.045, 7.895, 12.786], [8.084, 5.656, 6.478], [2.458, 1.23, 7.674], [2.901, 5.256, 13.949], [4.055, 6.126, 9.838], [4.621, 7.228, 5.383], [2.132, 2.858, 9.814], [8.967, 0.831, 7.062], [5.53, 6.35, 12.104], [6.12, 8.266, 10.599], [1.32, 2.038, 10.998], [7.81, 8.662, 6.679], [7.625, 8.585, 8.312], [8.761, 6.83, 10.605], [4.369, 5.545, 11.328], [6.689, 9.294, 9.5], [8.011, 5.58, 8.106], [2.859, 3.557, 5.645], [8.404, 7.239, 6.151], [9.246, 3.825, 11.453], [5.014, 1.647, 7.12], [3.058, 5.527, 12.31], [10.436, 2.708, 11.497], [6.356, 9.006, 6.047], [0.539, 3.223, 7.842], [4.599, 8.04, 7.846], [6.181, 2.938, 10.923], [7.355, 0.043, 10.374], [9.409, 4.411, 9.952], [5.016, 5.669, 5.797], [3.93, 6.607, 8.272], [6.628, 7.738, 13.67], [1.201, 7.397, 9.103], [5.876, 1.677, 11.967], [9.648, 1.973, 6.113], [4.716, 5.544, 7.375], [0.965, 0.553, 10.44], [10.43, 6.488, 8.83], [6.643, 5.344, 5.713], [5.637, 10.237, 8.636], [2.336, 6.854, 8.03], [2.965, 3.714, 7.256], [6.07, 1.26, 8.268], [7.678, 3.296, 11.362], [5.664, 8.117, 12.262], [10.417, 3.417, 6.324], [4.815, 8.59, 6.317], [5.924, 0.717, 16.672], [9.85, 0.458, 8.356], [9.623, 9.255, 10.558], [4.333, 10.364, 19.594], [2.368, 1.72, 12.156], [1.06, 7.382, 10.779], [3.967, 4.629, 5.05], [7.546, 1.38, 7.62], [0.984, 8.976, 8.922], [9.958, 7.791, 11.201], [3.644, 0.997, 6.532], [3.87, 9.921, 6.102], [9.304, 4.615, 6.093], [4.997, 4.0, 11.273], [1.226, 3.705, 5.341], [9.059, 5.834, 9.334], [7.028, 0.398, 11.934], [8.76, 9.914, 6.274], [3.258, 1.998, 5.285], [0.037, 10.113, 9.53], [8.298, 0.518, 12.861], [5.972, 2.397, 9.428], [9.352, 4.836, 12.669], [4.044, 8.384, 12.437], [2.073, 2.758, 8.208], [10.26, 1.304, 18.946], [3.228, 9.043, 22.128], [7.288, 4.77, 20.159], [9.043, 2.542, 17.085], [1.476, 7.929, 22.414], [10.067, 8.976, 18.447], [0.669, 4.029, 16.89], [7.102, 3.673, 18.424], [3.628, 3.805, 14.166], [6.534, 8.197, 18.126], [4.607, 2.781, 19.909], [8.301, 5.463, 15.398], [3.055, 1.401, 19.69], [5.254, 6.811, 18.418], [2.179, 9.199, 17.755], [10.226, 0.016, 23.517], [8.475, 4.114, 23.943], [4.974, 4.113, 23.95], [3.286, 7.01, 18.37], [8.478, 1.308, 23.892], [1.478, 9.368, 23.94], [3.23, 4.33, 18.109], [4.89, 7.971, 20.262], [2.556, 1.536, 17.685], [10.225, 9.044, 22.127], [8.475, 9.366, 23.942], [4.975, 6.556, 23.893], [3.227, 5.263, 23.519], [10.223, 1.266, 21.932], [3.228, 0.013, 23.519], [1.473, 6.558, 23.886], [8.401, 3.096, 20.394], [1.472, 1.309, 23.889], [10.168, 10.05, 20.141], [10.216, 7.02, 19.388], [5.546, 5.368, 16.987], [6.726, 0.014, 23.519], [3.228, 3.794, 22.128], [8.474, 2.678, 22.417], [8.279, 0.218, 20.055], [6.722, 3.795, 22.129], [3.228, 1.267, 21.937], [4.976, 9.364, 23.946], [5.123, 3.588, 17.952], [6.72, 6.517, 21.937], [8.763, 8.121, 20.386], [6.723, 9.045, 22.127], [1.824, 2.978, 20.289], [10.226, 6.516, 21.932], [8.474, 7.929, 22.416], [6.724, 5.263, 23.521], [0.259, 8.796, 16.553], [1.86, 8.737, 15.248], [0.542, 2.047, 17.286], [1.71, 10.467, 20.151], [2.811, 10.414, 16.278], [1.479, 4.116, 23.942], [3.227, 6.517, 21.935], [4.979, 1.307, 23.895], [6.97, 0.298, 15.566], [8.477, 6.555, 23.886], [2.797, 4.725, 20.02], [2.985, 8.799, 19.538], [10.227, 3.792, 22.127], [4.976, 7.927, 22.418], [1.478, 2.678, 22.415], [10.227, 5.264, 23.516], [0.623, 0.408, 16.169], [8.242, 1.843, 18.821], [1.146, 5.532, 19.55], [4.975, 2.676, 22.419], [6.724, 1.269, 21.935], [2.079, 5.714, 16.821], [2.175, 9.218, 13.033], [6.621, 0.792, 18.171], [3.257, 0.398, 14.364], [6.07, 5.727, 14.644], [5.383, 5.237, 19.709], [9.348, 8.364, 15.298], [0.208, 6.764, 17.262], [4.012, 1.984, 13.301], [3.725, 6.211, 14.987], [6.104, 9.766, 12.617], [1.257, 8.036, 20.344], [6.453, 9.581, 19.677], [1.375, 5.483, 14.506], [8.654, 5.704, 19.082], [7.834, 9.482, 14.28], [9.106, 4.703, 17.141], [4.7, 10.168, 16.747], [5.299, 2.249, 16.482], [9.866, 6.211, 14.127]]}, "structure_after_r2SCAN": {"cell_angstrom": [10.5, 10.5, 29.0], "elements": "O Si O Si O O O Si O O Si Si O O Si Si O Si O Si O O O O O O Si O O Si Si O Si O O O O O O O O O Si O Si Si Si Si O O O O O O O O Si Si O O O O Si Si O O Si O O O O Si O O Hf O Hf O O O O O O O Hf Hf O Hf O O O O O O O O O O O Hf O Hf O O O Hf Hf O Hf O Hf O O O O Hf O O O O O Hf Hf Hf O Hf O Hf O O O O O Hf Hf O Hf Hf Hf O Hf O Hf O Lu Pm O O Pm O O O Lu O O O Lu O O Lu Lu O O Lu", "tags": "10011010111001110001011000111001110010000001100101111000100010110011111012112111111111122212211122222221211122212221212122211111222121122221112211111111111111111111", "positions_angstrom": [[10.007, 7.886, 12.771], [8.084, 5.656, 6.478], [2.458, 1.23, 7.674], [3.049, 5.088, 13.879], [4.079, 6.103, 9.824], [4.621, 7.228, 5.383], [2.159, 2.859, 9.804], [8.967, 0.831, 7.062], [5.599, 6.282, 12.061], [6.154, 8.224, 10.558], [1.392, 2.007, 10.99], [7.81, 8.662, 6.679], [7.625, 8.585, 8.312], [8.755, 6.795, 10.594], [4.437, 5.482, 11.284], [6.693, 9.288, 9.485], [8.011, 5.58, 8.106], [2.859, 3.557, 5.645], [8.404, 7.239, 6.151], [9.327, 3.793, 11.387], [5.014, 1.647, 7.12], [3.129, 5.404, 12.253], [10.506, 2.678, 11.477], [6.356, 9.006, 6.047], [0.539, 3.223, 7.842], [4.599, 8.04, 7.846], [6.262, 2.895, 10.922], [7.386, 0.024, 10.337], [9.435, 4.36, 9.874], [5.016, 5.669, 5.797], [3.93, 6.607, 8.272], [6.736, 7.636, 13.578], [1.2, 7.398, 9.098], [5.98, 1.629, 11.967], [9.648, 1.973, 6.113], [4.716, 5.544, 7.375], [0.995, 0.532, 10.43], [10.43, 6.488, 8.83], [6.643, 5.344, 5.713], [5.637, 10.237, 8.636], [2.336, 6.854, 8.03], [2.965, 3.714, 7.256], [6.07, 1.26, 8.268], [7.76, 3.255, 11.359], [5.723, 8.057, 12.219], [10.417, 3.417, 6.324], [4.815, 8.59, 6.317], [6.088, 0.287, 16.443], [9.85, 0.458, 8.356], [9.627, 9.23, 10.541], [4.473, 9.869, 19.33], [2.474, 1.693, 12.105], [1.063, 7.381, 10.785], [3.967, 4.629, 5.05], [7.546, 1.38, 7.62], [0.984, 8.976, 8.922], [9.943, 7.765, 11.182], [3.644, 0.997, 6.532], [3.87, 9.921, 6.102], [9.304, 4.615, 6.093], [5.092, 3.962, 11.236], [1.226, 3.705, 5.341], [9.068, 5.808, 9.324], [7.124, 0.35, 11.912], [8.76, 9.914, 6.274], [3.258, 1.998, 5.285], [0.038, 10.114, 9.53], [8.44, 0.46, 12.764], [6.003, 2.377, 9.432], [9.49, 4.869, 12.53], [4.114, 8.32, 12.362], [2.073, 2.758, 8.208], [10.401, 0.854, 18.74], [3.375, 8.535, 21.887], [7.419, 4.274, 19.932], [9.164, 2.065, 16.863], [1.623, 7.421, 22.173], [10.224, 8.524, 18.274], [0.746, 3.6, 16.686], [7.25, 3.199, 18.19], [3.716, 3.614, 14.102], [6.66, 7.741, 17.869], [4.74, 2.327, 19.675], [8.395, 5.153, 15.206], [3.217, 0.916, 19.445], [5.395, 6.352, 18.185], [2.323, 8.726, 17.525], [10.374, -0.492, 23.276], [8.622, 3.605, 23.702], [5.121, 3.605, 23.709], [3.44, 6.558, 18.151], [8.625, 0.799, 23.651], [1.626, 8.859, 23.699], [3.397, 3.854, 17.87], [5.05, 7.476, 20.035], [2.698, 1.075, 17.456], [10.373, 8.535, 21.886], [8.622, 8.857, 23.702], [5.123, 6.048, 23.652], [3.375, 4.755, 23.278], [10.37, 0.758, 21.691], [3.375, -0.496, 23.278], [1.62, 6.049, 23.644], [8.532, 2.6, 20.164], [1.619, 0.801, 23.648], [10.327, 9.604, 19.937], [10.356, 6.54, 19.147], [5.74, 4.918, 16.747], [6.874, -0.494, 23.278], [3.376, 3.285, 21.887], [8.622, 2.17, 22.176], [8.424, -0.27, 19.807], [6.869, 3.286, 21.888], [3.375, 0.758, 21.696], [5.124, 8.856, 23.705], [5.284, 3.145, 17.66], [6.868, 6.009, 21.696], [8.891, 7.612, 20.156], [6.871, 8.537, 21.886], [1.966, 2.486, 20.05], [10.373, 6.007, 21.691], [8.622, 7.421, 22.175], [6.872, 4.754, 23.28], [0.406, 8.43, 16.398], [1.94, 8.379, 14.992], [0.663, 1.624, 17.086], [1.87, 9.99, 19.913], [2.963, 9.973, 16.075], [1.626, 3.607, 23.701], [3.375, 6.008, 21.694], [5.127, 0.799, 23.654], [7.272, -0.071, 15.467], [8.625, 6.046, 23.646], [2.98, 4.212, 19.787], [3.13, 8.309, 19.315], [10.374, 3.283, 21.886], [5.123, 7.418, 22.177], [1.625, 2.169, 22.174], [10.374, 4.755, 23.275], [0.716, -0.018, 15.989], [8.379, 1.362, 18.594], [1.358, 5.074, 19.261], [5.122, 2.168, 22.178], [6.872, 0.76, 21.694], [2.149, 5.265, 16.709], [2.19, 9.049, 12.883], [6.677, 0.385, 17.988], [3.194, 0.151, 14.199], [6.222, 5.656, 14.498], [5.526, 4.76, 19.457], [9.425, 7.992, 15.238], [0.298, 6.338, 17.052], [4.107, 1.771, 13.3], [3.941, 6.002, 14.882], [6.22, 9.698, 12.59], [1.403, 7.548, 20.114], [6.598, 9.104, 19.442], [1.527, 5.282, 14.447], [8.809, 5.195, 18.883], [8.131, 9.238, 14.052], [9.148, 4.232, 16.902], [4.876, 9.723, 16.402], [5.423, 1.798, 16.182], [10.01, 6.079, 14.118]]}, "notes_on_the_results": {"known_limit": "Where our DFT code holds a lanthanide's 4f shell in the core, it uses pslibrary's PAW files with an added f projector. That projector was set by agreement with VASP, so a repeat in VASP isn't wholly independent. "}, "run_times": ["melt and quench of 2 cells with the learned potential PET-MAD, 64 runs (164 atoms): 2,552 to 5,030 s each on 4 vCPUs (AMD EPYC, Intel Xeon).", "r²SCAN relaxation in our DFT code, 128 runs (164 atoms): 147 to 1,136 s each on 16 vCPUs (AMD EPYC, Intel Xeon).", "HSE06 single point in our DFT code, 4 runs (164 atoms): 464 to 1,301 s each on 16 vCPUs (AMD EPYC, Intel Xeon)."]}